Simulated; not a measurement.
{"formula": "CsTiSbO4", "space_group": "P2_1/m", "property": "band gap", "method": {"name": "HSE06, without phonons or spin–orbit coupling, but for the values that name the coupling", "program": "dft"}, "notes": ["HSE06's band edges were sought on its k-mesh, at points where the ground state's bands lie at or near their edges, and where its own levels pointed to a narrower gap. So a place that symmetry doesn't fix is usually taken from those bands, and is only rough.", "The change that spin–orbit coupling makes to the gap is from HSE06 made self-consistent with it.", "Coordinates of k are in the reciprocal axes of the conventional cell."], "caution": "The crystal's structure or ground state is in some doubt; see the notes after the results.", "structure": {"cell": {"a": 6.815, "b": 6.085, "c": 7.806, "beta": 123.03}, "sites": [["Cs", "2e", 0.3278, 0.25, 0.5087], ["Ti", "2e", 0.6924, 0.25, 0.2612], ["Sb", "2e", 0.0744, 0.25, 0.8613], ["O", "2e", 0.3799, 0.25, 0.1478], ["O", "2e", 0.8, 0.25, 0.5257], ["O", "4f", 0.2031, 0.0026, 0.7917]], "relaxed_in": "r²SCAN+rVV10", "starting_structure": "a calculated one from the Alexandria database"}, "values": {"band_gap_eV": 4.33, "gap_type": "indirect", "valence_top_at": "zone-boundary point k = (0.5, 0, −0.5)", "conduction_bottom_at": "near k = (0.5, 0.32, −0.5)", "least_direct_gap_eV": 4.41, "least_direct_gap_at": "near k = (0.5, 0.27, −0.5)", "band_gap_with_spin_orbit_eV": 4.32, "least_direct_gap_with_spin_orbit_eV": 4.41}, "ground_state": {"method": "r²SCAN+rVV10", "program": "dft", "energy_above_hull_meV_per_atom": 56, "band_gap_eV": 3.57, "band_gap_with_spin_orbit_eV": 3.56, "magnetic_order": "none"}, "notes_on_the_results": {"notes": ["The remaining notes are on the crystal's structure and ground state.", "The crystal's relaxation moved far from the starting structure."], "on_the_method": {"known_error": "In our tests on 35 oxides of early transition metals to which it gave over 4 eV, HSE06's gap was always wider than the measured one, mostly an edge of absorption, by 1.0 eV on average."}}, "run_times": {"this_property": ["HSE06 single point with band energies, 2 runs (14 atoms): 14 s (3×3×3 k-mesh, bands at 10 k-points) and 14 s (20 k-points, bands at 3 k-points) on 16 vCPUs (AMD EPYC).", "HSE06+SOC single point with band energies (14 atoms, 20 k-points, bands at 3 k-points): 2.1 min on 16 vCPUs (Intel Xeon).", "Together these used 42 vCPU-minutes."]}}